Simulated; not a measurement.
{"formula": "SrSbS2F", "space_group": "P-1", "property": "point defect", "of": {"defect": "O on F's site", "site": ["F", "2i", 0.5, 0.2516, 0.9992]}, "method": {"name": "HSE06 supercell at one k-point, with the atoms held where r²SCAN+rVV10 left them after a search in PBEsol, and corrected for its size", "program": "VASP 6.6.1, with our DFT code for the band gap and the permittivities, and pydefect 0.10.1 for the correction"}, "notes": ["Charges from +3 to −1 were calculated, in a supercell of 80 atoms whose images lie 11.7 Å apart. There, at one mean-value k-point, away from Γ, VASP relaxed 17 defect structures with PBEsol, and then, with r²SCAN+rVV10, the best at each charge that the defect held. A relaxation stops, often at its first step in the second functional, once it is predicted to gain under 4 meV more in the first or 8 meV in the second, and that gain is counted. One that runs out of steps may have up to 50 meV left. The size correction (after Kumagai and Oba) uses a static permittivity of 10.0 to 14.3 by axis. Of two sites it is on the one that is lowest at a charge of −1, by 0.00 eV in PBEsol. Its other charges were started only there, and on another site its levels may differ.", "VASP then ran HSE06 on three of the defect's structures and on the perfect cell, with the atoms held. Those are the states that were stable in r²SCAN or might become so, and the hybrid hasn't tested any other charge. The valence-band top is the perfect cell's highest level, moved by r²SCAN's step from its k-point to the true top, and the gap of 2.1 eV is HSE06's by our DFT code. These values leave out spin–orbit coupling, which hardly changes the ground state's gap.", "The remaining notes are on the crystal's structure and ground state.", "The gap in r²SCAN+rVV10 is typically 20 to 30% too narrow, by our tests."], "caution": "Some of these results are doubtful; see the notes after them.", "structure": {"cell": {"a": 5.785, "b": 5.857, "c": 13.34, "alpha": 85.58, "beta": 86.12, "gamma": 89.84}, "sites": [["Sr", "2i", 0.2318, 0.4792, 0.106], ["Sr", "2i", 0.2682, 0.0162, 0.8939], ["Sb", "2i", 0.2295, 0.9635, 0.3688], ["Sb", "2i", 0.2735, 0.5975, 0.6318], ["S", "2i", 0.1599, 0.3813, 0.3772], ["S", "2i", 0.2186, 0.9615, 0.1909], ["S", "2i", 0.2809, 0.5278, 0.8093], ["S", "2i", 0.335, 0.0203, 0.6291], ["F", "2i", 0.0001, 0.2489, 0.9993], ["F", "2i", 0.5, 0.2516, 0.9992]], "relaxed_in": "r²SCAN+rVV10", "starting_structure": "a calculated one from the Open Quantum Materials Database"}, "values": {"host_band_gap_eV": 2.06, "stable_charges": null, "transition_levels": [{"charges": "+2/+1", "above_valence_band_eV": 0.16, "below_conduction_band_eV": 1.9}, {"charges": "+1/-1", "above_valence_band_eV": null, "below_conduction_band_eV": null}]}, "ground_state": {"method": "r²SCAN+rVV10", "program": "our DFT code", "energy_above_hull_meV_per_atom": 0, "magnetic_order": "none"}, "notes_on_the_results": {"notes": ["As the Fermi level rises through the gap, the defect's charge seems to go from +2 to +1, then −1. (+2/+1) lies 0.16 eV above the valence-band top and 1.90 eV below the conduction-band bottom. (+1/−1) isn't settled: at a charge of 0, the search for a trapped electron found only one that has at most a quarter of its orbital on any one atom, and whose depth this method can't give. Whatever that state's energy, the charges +1 and −1 cross 1.36 eV above the valence-band top and 0.70 eV below the conduction-band bottom, so the donor level is at least that deep. The charge of −1 may not be stable at all, since the state at a charge of 0 may lie lower.", "Counting from the valence-band top, the study from r²SCAN+rVV10's energies, in the same gap, has (+2/+1) at 0.24 eV; (+1/−1) unsettled at 1.17 eV.", "At a charge of −1, it has 4 Sr at 2.36 Å and 4 F at 2.99 to 3.03 Å, where F had 4 Sr at 2.49 Å and 4 F at 2.89 to 2.95 Å. At a charge of +1, it has 1 S at 1.61 Å, 2 Sr at 2.43 Å and 2 F at 2.97 Å, where F had 4 Sr at 2.49 Å and 4 F at 2.89 to 2.95 Å (of which 2 Sr are now 3.68 to 4.74 Å away and 2 F are now 4.02 to 4.08 Å away), and lies 2.2 Å off the site. At a charge of +2, with one unpaired electron and 83% of the atoms' spin on one S and one O, it has 1 S at 1.55 Å, 2 Sr at 2.54 to 2.62 Å and 2 F at 2.93 to 3.03 Å, where F had 4 Sr at 2.49 Å and 4 F at 2.89 to 2.95 Å (of which 2 Sr are now 3.85 to 5.06 Å away and 2 F are now 4.32 Å away), and lies 2.5 Å off the site.", "At a charge of +2, HSE06 leaves a force of 1.3 eV/Å, net of any in the perfect cell, on an atom, so that state might gain up to some tenths of an eV by relaxing.", "That near the valence-band top, and at so high a charge, (+2/+1) may not lie in the gap at all, given the error of the correction for the cell's size.", "At a charge of +1 and +2 it has moved so far that it is really an interstitial beside a vacancy. Only the nearest neighbours are listed, so longer bonds may be left out.", "In the study in r²SCAN, the last hole at a charge of +2 is bound hardly more deeply, if at all, than one that traps itself in the perfect crystal, which gains 0.18 eV with its self-interaction avoided. So it may belong or pass to the host, and that charge may not be stable."], "on_the_method": {"known_error": "Only two deep acceptors' levels were checked, which were 0.06 and 0.13 eV deeper than measured."}}, "run_times": {"this_property": ["Our DFT code, r²SCAN single point (20 atoms, 24 k-points): 19 s on 4 vCPUs (AMD EPYC).", "Our DFT code, r²SCAN single point (20 atoms, 100 k-points): 16 s on 16 vCPUs (AMD EPYC).", "Our DFT code, r²SCAN single point with band energies, 3 runs (20 atoms, 24 k-points): from 8 s (bands at 15 k-points) to 13 s (bands at 70 k-points) on 16 vCPUs (AMD EPYC), summing to 33 s.", "Our DFT code, HSE06 single point with band energies (20 atoms, 24 k-points, bands at 3 k-points): 2.0 min on 32 vCPUs (Intel Xeon).", "Our DFT code, r²SCAN single point with band energies (20 atoms, 50 k-points, bands at 4 k-points): 13 s on 16 vCPUs (Intel Xeon).", "Our DFT code, r²SCAN DFPT Γ-point phonons, permittivity and Born charges with their ground state (20 atoms, 36 k-points, further k-points of its own for the field's response): 4.0 min on 16 vCPUs (Intel Xeon).", "pydefect, finite-size charge corrections, 27 runs: 2 to 6 s each on 4 vCPUs, summing to 70 s.", "Its runs, timed or not, include those on the perfect crystal, and the semilocal search for the defect's structures."]}}